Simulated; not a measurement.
{"formula": "Sr2PdPt3Zn4", "space_group": "P-4m2", "property": "plasma frequency and Fermi velocity", "method": {"name": "r²SCAN", "program": "The DFT code and BoltzTraP2 26.3.1", "known_error": "In our tests on 28 metals, its plasma frequencies missed the measured ones by 13% in the median and were mostly too high, most of all in the magnets Fe and FeSn, at 1.7 and 2.6 times the measured."}, "notes": ["BoltzTraP2 interpolated the bands from 252 irreducible k-points. The sums over the Fermi surface are at 300 K, without spin–orbit coupling. The plasma frequency is Drude's, unscreened. All electrons are taken to have one mean free path λ, which isn't calculated. Correlations that make electrons heavier are left out."], "structure": {"cell": {"a": 4.305, "c": 10.487}, "sites": [["Sr", "2g", 0, 0.5, 0.2463], ["Pd", "1a", 0, 0, 0], ["Pt", "1b", 0.5, 0.5, 0], ["Pt", "2g", 0, 0.5, 0.6316], ["Zn", "1c", 0.5, 0.5, 0.5], ["Zn", "1d", 0, 0, 0.5], ["Zn", "2g", 0, 0.5, 0.8715]], "relaxed_in": "r²SCAN", "starting_structure": "a calculated one from the Alexandria database"}, "values": {"plasma_frequency_eV": 3.85, "rms_fermi_velocity_1e5_m_per_s": 6.07, "resistivity_times_mean_free_path_1e-16_ohm_m2": 22.8, "lowest_plasma_frequency_eV": 3.02, "highest_plasma_frequency_eV": 4.2, "resistivity_times_mean_free_path_along_best_axis_1e-16_ohm_m2": 19.1, "resistivity_times_mean_free_path_along_worst_axis_1e-16_ohm_m2": 36.9}, "ground_state": {"method": "r²SCAN", "program": "dft", "energy_above_hull_meV_per_atom": 0, "magnetic_order": "none"}, "notes_on_the_results": {"notes": ["The plasma frequency is 4.20 eV in the ab plane and 3.02 along c, with a root mean square of 3.85. On their own k-mesh, these sums have 0.30 states per eV and atom at the Fermi level.", "The resistivity times λ is 19.1 × 10⁻¹⁶ Ω m² in the ab plane and 36.9 along c, with a harmonic mean of 22.8."]}, "run_times": {"this_property": ["r²SCAN single point with band energies (10 atoms, 256 k-points, bands at 50 k-points): 31 s on 4 vCPUs (AMD EPYC).", "r²SCAN single point with band energies, 4 runs (10 atoms, 256 k-points): from 19 s (bands at 252 k-points) to 31 s (bands at 320 k-points) on 16 vCPUs (AMD EPYC), summing to 95 s.", "BoltzTraP2, band interpolation and Boltzmann transport, 3 runs (10 atoms, 7 bands): from 7 s (50 irreducible k-points) to 8 s (115 irreducible k-points) on 4 vCPUs (AMD EPYC), summing to 22 s.", "Together these used 29 vCPU-minutes."]}}